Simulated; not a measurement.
{"formula": "LiCeTeSe", "space_group": "R3m", "property": "band gap", "method": {"name": "HSE06, without phonons or spin–orbit coupling", "program": "dft", "known_error": "We have no test on such magnets, and in our tests on 44 magnetic insulators of 3d metals HSE06 missed the measured gap by 0.7 eV on average."}, "notes": ["Whether the gap is direct is judged in the zone of the magnetic cell, which is twice as large as the crystal's primitive cell and folds its bands.", "Spin–orbit coupling, which is left out, splits a partly filled f shell, and may change this gap markedly.", "The remaining notes are on the crystal's structure and ground state.", "r²SCAN leaves the 4f electron of trivalent Ce at the Fermi level, which can make an insulator a metal. A partly filled 4f shell has several states in r²SCAN, and a calculation can end in one that is up to 0.1 eV per atom above the lowest.", "r²SCAN+rVV10 can choose the wrong magnetic order, or give one to a crystal that really has none."], "caution": "The crystal's structure or ground state is in some doubt; see the notes after the results.", "structure": {"cell": {"a": 4.372, "c": 20.164}, "sites": [["Li", "3a", 0, 0, 0], ["Ce", "3a", 0, 0, 0.4924], ["Te", "3a", 0, 0, 0.2557], ["Se", "3a", 0, 0, 0.7489]], "relaxed_in": "r²SCAN+rVV10", "starting_structure": "a calculated one from the Alexandria database"}, "values": {"band_gap_eV": 2.13, "gap_type": "indirect", "least_direct_gap_eV": 2.29, "band_gap_with_spin_orbit_eV": null}, "ground_state": {"method": "r²SCAN+rVV10", "program": "dft", "energy_above_hull_meV_per_atom": 26, "band_gap_eV": 0.87, "band_gap_with_spin_orbit_eV": 0.82, "magnetic_order": "antiferromagnetic", "kind_of_order_is_decided_in_this_method": false}, "notes_on_the_results": {"notes": ["HSE06 with spin–orbit coupling isn't set up here for magnets. The change that the coupling makes in r²SCAN+rVV10 would leave a gap of 2.08 eV, but what it does to this partly filled shell there needn't hold in HSE06.", "The remaining notes are on the crystal's structure and ground state.", "The magnetic order is undecided, since the lowest states are too close to rank with confidence.", "The gap depends on the order: in r²SCAN+rVV10 and on the same k-points, another state, with a net moment of 1.0 μB per formula unit, has a gap that is 0.10 eV narrower."]}, "run_times": {"this_property": ["HSE06 single point with band energies (8 atoms, 36 k-points, bands at 3 k-points, spin-polarised): 3.8 min on 16 vCPUs (Intel Xeon)."]}}